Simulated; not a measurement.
{"material": "amorphous Mg₀.₉Zr₀.₁O₁.₁ on GaN", "family": "amorphous insulators on GaN and silicon carbide", "design": {"channel": "GaN", "host": "Mg", "guest": "Zr", "share": 0.1, "nitrogen": 0}, "what": "one cell of amorphous Mg₀.₉Zr₀.₁O₁.₁", "formula": "Mg54Zr6O66", "method": "Quenched from the melt with the learned potential PET-MAD, which also gave the vibrations, and relaxed with its cell in r²SCAN (our DFT code). The gap with vibrations is from one snapshot, so its difference from the gap at rest is noisy. A gap is at Γ. It passes over one filled level for every 20 anions, and up to as many empty ones that are spread over fewer than ten atoms. The optical permittivity is from r²SCAN in VASP.", "check_against_measurements": {"summary": "Barriers for holes were compared with 18 photoemission values from three groups, mostly of simple oxides on GaN. A change of insulator within one group's values was 0.63 eV off, against 1.03 eV for predicting no change, but among the metal oxides alone it was hardly better than predicting no change. Barriers for electrons failed the same check (1.6 eV off, no better than no change), and oxynitrides, the interface's own dipole and the other properties are unchecked.", "properties": {"barrier for holes": {"bar": "missed, with an error in a change of 0.63 eV, where 0.5 was allowed and predicting no change gives 1.03", "least_change_taken_as_resolved": "0.65 eV"}}, "failed": {"barrier for electrons": "an error in a change of 1.63 eV, against a bar of 0.50 and 1.60 for predicting no change"}}, "caveats": ["The hybrid's gaps of these glasses can miss those of real films by about 2 eV either way. Silica's is 9.9 eV against a measured 8.9 (Afanas'ev and Stesmans, 2000), and MgO's barriers on GaN are 2.3 eV for holes and 0.1 for electrons, against a measured 1.2 and 2.8 (Supardan and colleagues, 2019)."], "caution": "Some of these results are doubtful; see the notes after them.", "quench_ps": 14.4, "partly_crystallised": false, "density_g_cm3": 3.201, "optical_permittivity_zz": 3.031, "gap_ev": {"r2scan": 3.574, "hse06": 4.531, "dielectric_dependent_pbe0": 6.002, "dielectric_dependent_pbe0_with_vibrations": 5.64}, "cations": {"Mg": {"anions_around": 4.574, "median_bond_angstrom": 2.023}, "Zr": {"anions_around": 5.667, "median_bond_angstrom": 2.093}}, "largest_force_left_ev_angstrom": 0.018, "structure_from_learned_potential": {"lattice_angstrom": [[11.506, 0.0, 0.0], [0.0, 11.506, 0.0], [0.0, 0.0, 11.506]], "sites_fractional": [["Mg", 0.3384, 0.5893, 0.3748], ["O", 0.9565, 0.9121, 0.476], ["Mg", 0.7833, 0.4586, 0.1915], ["O", 0.4093, 0.4148, 0.1346], ["Mg", 0.1582, 0.7054, 0.2274], ["Mg", 0.9406, 0.7871, 0.025], ["Mg", 0.9754, 0.2654, 0.6099], ["Mg", 0.8641, 0.2798, 0.0445], ["Mg", 0.5774, 0.4215, 0.4685], ["O", 0.3558, 0.1553, 0.289], ["O", 0.4232, 0.4289, 0.3764], ["O", 0.4738, 0.4518, 0.614], ["Mg", 0.8105, 0.4101, 0.4214], ["Mg", 0.298, 0.8618, 0.4049], ["O", 0.4516, 0.6498, 0.2478], ["Mg", 0.7246, 0.7598, 0.6868], ["O", 0.2842, 0.2274, 0.5446], ["Mg", 0.6504, 0.6925, 0.1095], ["O", 0.584, 0.6583, 0.709], ["Mg", 0.123, 0.9648, 0.8275], ["O", 0.7939, 0.6947, 0.011], ["O", 0.3967, 0.9815, 0.0974], ["O", 0.2497, 0.6782, 0.0457], ["Mg", 0.7861, 0.8639, 0.4366], ["O", 0.9101, 0.502, 0.3051], ["O", 0.5152, 0.7273, 0.0034], ["Mg", 0.8831, 0.5392, 0.6295], ["O", 0.4371, 0.5136, 0.914], ["O", 0.6111, 0.001, 0.9411], ["O", 0.5886, 0.1517, 0.1836], ["O", 0.4791, 0.8783, 0.6629], ["Mg", 0.9789, 0.7479, 0.495], ["Mg", 0.4973, 0.2338, 0.8064], ["O", 0.453, 0.9377, 0.3791], ["O", 0.0301, 0.5974, 0.887], ["O", 0.2339, 0.8564, 0.2401], ["Mg", 0.3413, 0.3863, 0.5234], ["Mg", 0.2152, 0.7398, 0.8916], ["O", 0.2125, 0.0132, 0.6791], ["O", 0.0578, 0.8265, 0.9104], ["O", 0.9058, 0.4215, 0.773], ["O", 0.2277, 0.532, 0.7405], ["Mg", 0.5283, 0.4932, 0.2444], ["O", 0.7782, 0.1833, 0.9364], ["Mg", 0.096, 0.9884, 0.5599], ["Mg", 0.7897, 0.2787, 0.7929], ["O", 0.5239, 0.2725, 0.9711], ["Zr", 0.0098, 0.7499, 0.7564], ["Mg", 0.3306, 0.0651, 0.9561], ["O", 0.8367, 0.1709, 0.6653], ["Mg", 0.7127, 0.6385, 0.4399], ["O", 0.8486, 0.6697, 0.7651], ["Mg", 0.6287, 0.151, 0.0168], ["O", 0.1741, 0.1166, 0.8773], ["Mg", 0.9241, 0.664, 0.2607], ["Mg", 0.1105, 0.5632, 0.0459], ["Zr", 0.675, 0.1733, 0.5732], ["Zr", 0.2506, 0.1801, 0.7222], ["O", 0.2991, 0.2135, 0.0498], ["O", 0.5177, 0.1086, 0.5537], ["O", 0.9595, 0.4113, 0.5163], ["O", 0.602, 0.7708, 0.4664], ["O", 0.1965, 0.7694, 0.7246], ["Mg", 0.2285, 0.0319, 0.2565], ["Mg", 0.436, 0.2339, 0.1473], ["O", 0.6939, 0.2729, 0.4343], ["O", 0.9939, 0.9194, 0.7065], ["Mg", 0.9535, 0.0555, 0.1407], ["Mg", 0.1619, 0.1859, 0.4213], ["O", 0.2219, 0.5047, 0.4949], ["O", 0.0686, 0.0982, 0.2663], ["O", 0.64, 0.5205, 0.1136], ["Mg", 0.1443, 0.2317, 0.9934], ["Mg", 0.5618, 0.9739, 0.7789], ["O", 0.6063, 0.8626, 0.182], ["Mg", 0.2879, 0.3868, 0.2576], ["Mg", 0.5251, 0.7893, 0.3145], ["Mg", 0.4838, 0.7248, 0.5871], ["O", 0.867, 0.9396, 0.0508], ["O", 0.1602, 0.4073, 0.964], ["O", 0.735, 0.9258, 0.7526], ["O", 0.0243, 0.1414, 0.5093], ["Mg", 0.3293, 0.9062, 0.7356], ["O", 0.005, 0.2026, 0.0724], ["O", 0.8266, 0.0391, 0.2737], ["Mg", 0.9551, 0.0496, 0.3838], ["Mg", 0.3475, 0.362, 0.9733], ["O", 0.2232, 0.0112, 0.436], ["Mg", 0.7788, 0.9967, 0.9092], ["Mg", 0.8536, 0.9942, 0.6419], ["O", 0.7283, 0.4945, 0.5587], ["O", 0.3459, 0.3126, 0.7987], ["Zr", 0.0958, 0.4446, 0.8047], ["Mg", 0.2122, 0.6405, 0.6058], ["O", 0.2876, 0.8951, 0.9075], ["O", 0.7934, 0.7623, 0.294], ["O", 0.1059, 0.2891, 0.7201], ["O", 0.7244, 0.0041, 0.5187], ["O", 0.6759, 0.4961, 0.8618], ["O", 0.0346, 0.6374, 0.6157], ["O", 0.6707, 0.4974, 0.3423], ["O", 0.3342, 0.7174, 0.4942], ["Mg", 0.2951, 0.8467, 0.0797], ["Mg", 0.5288, 0.8922, 0.0344], ["Mg", 0.7688, 0.9024, 0.1906], ["O", 0.6343, 0.2818, 0.7139], ["Mg", 0.5567, 0.9407, 0.5185], ["O", 0.0215, 0.6848, 0.1296], ["Zr", 0.8361, 0.5561, 0.9119], ["O", 0.8333, 0.2908, 0.2187], ["O", 0.133, 0.3319, 0.3264], ["O", 0.8188, 0.7274, 0.542], ["O", 0.0587, 0.6745, 0.3711], ["O", 0.4149, 0.0839, 0.7982], ["Mg", 0.5755, 0.4306, 0.9883], ["Mg", 0.3768, 0.103, 0.4554], ["O", 0.8755, 0.4459, 0.0382], ["Mg", 0.5529, 0.6361, 0.8703], ["Mg", 0.009, 0.264, 0.2319], ["Mg", 0.7243, 0.1793, 0.2819], ["Mg", 0.4854, 0.0248, 0.2366], ["Mg", 0.6268, 0.4831, 0.6936], ["Mg", 0.402, 0.6048, 0.0755], ["Mg", 0.381, 0.4718, 0.7575], ["Zr", 0.0767, 0.4927, 0.3973], ["O", 0.2078, 0.5413, 0.2578]]}, "structure_after_r2scan": {"lattice_angstrom": [[11.435, -0.098, 0.236], [-0.098, 11.305, -0.066], [0.236, -0.066, 11.707]], "sites_fractional": [["Mg", 0.3416, 0.5897, 0.3737], ["O", 0.9487, 0.9179, 0.4803], ["Mg", 0.7904, 0.4664, 0.1949], ["O", 0.4124, 0.4113, 0.1337], ["Mg", 0.1626, 0.701, 0.214], ["Mg", 0.9312, 0.7885, 0.0275], ["Mg", 0.9773, 0.2687, 0.6052], ["Mg", 0.8695, 0.2883, 0.0425], ["Mg", 0.5777, 0.4208, 0.4678], ["O", 0.3371, 0.177, 0.2916], ["O", 0.4261, 0.4291, 0.3784], ["O", 0.4733, 0.4549, 0.6133], ["Mg", 0.8137, 0.4104, 0.4205], ["Mg", 0.2972, 0.8605, 0.4001], ["O", 0.4639, 0.6476, 0.2458], ["Mg", 0.7258, 0.7548, 0.6897], ["O", 0.2825, 0.2316, 0.5424], ["Mg", 0.6375, 0.6872, 0.1129], ["O", 0.582, 0.6535, 0.7165], ["Mg", 0.1237, 0.9642, 0.8208], ["O", 0.7828, 0.697, 0.0052], ["O", 0.4045, 0.9904, 0.0957], ["O", 0.2428, 0.677, 0.0502], ["Mg", 0.7808, 0.8619, 0.4454], ["O", 0.9141, 0.5089, 0.3077], ["O", 0.5064, 0.7268, 0.0103], ["Mg", 0.8826, 0.5415, 0.6249], ["O", 0.4324, 0.5083, 0.9181], ["O", 0.6197, 0.9998, 0.9395], ["O", 0.5893, 0.1531, 0.1836], ["O", 0.4862, 0.8729, 0.6687], ["Mg", 0.9824, 0.7542, 0.4977], ["Mg", 0.4992, 0.2269, 0.8117], ["O", 0.4561, 0.9427, 0.3792], ["O", 0.0327, 0.6039, 0.8819], ["O", 0.2458, 0.8537, 0.2366], ["Mg", 0.3386, 0.3943, 0.5264], ["Mg", 0.1955, 0.7394, 0.904], ["O", 0.2227, 0.0111, 0.6723], ["O", 0.0417, 0.8365, 0.908], ["O", 0.9055, 0.4221, 0.7724], ["O", 0.2302, 0.5249, 0.7307], ["Mg", 0.533, 0.4862, 0.2449], ["O", 0.7837, 0.19, 0.9357], ["Mg", 0.0998, 0.9957, 0.5577], ["Mg", 0.7894, 0.2781, 0.7906], ["O", 0.5199, 0.263, 0.9734], ["Zr", 0.0089, 0.7522, 0.7553], ["Mg", 0.3297, 0.064, 0.9528], ["O", 0.8356, 0.1722, 0.6609], ["Mg", 0.7148, 0.6361, 0.4389], ["O", 0.8468, 0.6635, 0.7642], ["Mg", 0.6334, 0.1513, 0.0172], ["O", 0.1748, 0.1182, 0.8682], ["Mg", 0.9276, 0.6752, 0.2701], ["Mg", 0.0687, 0.5477, 0.0419], ["Zr", 0.6737, 0.1747, 0.5729], ["Zr", 0.2524, 0.182, 0.7157], ["O", 0.2897, 0.2094, 0.0489], ["O", 0.5126, 0.1156, 0.5497], ["O", 0.9595, 0.4153, 0.5143], ["O", 0.6028, 0.7694, 0.4691], ["O", 0.1957, 0.7681, 0.7353], ["Mg", 0.2289, 0.0318, 0.2523], ["Mg", 0.4294, 0.2205, 0.1396], ["O", 0.6963, 0.271, 0.4336], ["O", 0.0002, 0.9214, 0.6988], ["Mg", 0.9503, 0.0554, 0.1429], ["Mg", 0.1686, 0.1908, 0.4135], ["O", 0.2206, 0.509, 0.4925], ["O", 0.0675, 0.0941, 0.2603], ["O", 0.6486, 0.5114, 0.1124], ["Mg", 0.1399, 0.2287, 0.9872], ["Mg", 0.572, 0.9668, 0.7824], ["O", 0.6027, 0.8665, 0.1847], ["Mg", 0.2944, 0.3742, 0.2639], ["Mg", 0.5298, 0.7868, 0.3222], ["Mg", 0.4866, 0.7171, 0.5924], ["O", 0.859, 0.942, 0.0574], ["O", 0.1533, 0.4045, 0.9566], ["O", 0.7451, 0.9197, 0.7561], ["O", 0.0285, 0.1457, 0.5034], ["Mg", 0.3359, 0.9088, 0.7428], ["O", 0.0024, 0.2014, 0.0725], ["O", 0.8239, 0.0438, 0.28], ["Mg", 0.9552, 0.0518, 0.3839], ["Mg", 0.3415, 0.3589, 0.974], ["O", 0.2229, 0.0114, 0.4296], ["Mg", 0.7882, 0.9944, 0.9099], ["Mg", 0.8565, 0.9943, 0.6384], ["O", 0.7267, 0.4918, 0.5568], ["O", 0.3498, 0.3069, 0.8003], ["Zr", 0.0941, 0.4431, 0.8013], ["Mg", 0.2141, 0.6432, 0.6073], ["O", 0.2808, 0.895, 0.9139], ["O", 0.7888, 0.7652, 0.2996], ["O", 0.105, 0.2863, 0.7157], ["O", 0.7175, 0.0016, 0.5295], ["O", 0.6724, 0.4898, 0.8651], ["O", 0.0371, 0.6442, 0.612], ["O", 0.6734, 0.4966, 0.341], ["O", 0.3408, 0.7208, 0.4939], ["Mg", 0.3077, 0.8437, 0.0763], ["Mg", 0.5376, 0.8931, 0.0348], ["Mg", 0.7656, 0.904, 0.1999], ["O", 0.6336, 0.283, 0.7159], ["Mg", 0.5485, 0.9423, 0.5229], ["O", 0.0138, 0.6893, 0.1297], ["Zr", 0.8295, 0.5564, 0.909], ["O", 0.8346, 0.2976, 0.214], ["O", 0.1279, 0.3347, 0.3237], ["O", 0.8197, 0.7216, 0.5426], ["O", 0.0642, 0.685, 0.3684], ["O", 0.4238, 0.0721, 0.8008], ["Mg", 0.5674, 0.4254, 0.9955], ["Mg", 0.3771, 0.1081, 0.4492], ["O", 0.8998, 0.4603, 0.0368], ["Mg", 0.5483, 0.6342, 0.8765], ["Mg", 0.0104, 0.2629, 0.2295], ["Mg", 0.7226, 0.1854, 0.2802], ["Mg", 0.5001, 0.0118, 0.2317], ["Mg", 0.6262, 0.4766, 0.6944], ["Mg", 0.3876, 0.5955, 0.0855], ["Mg", 0.382, 0.4705, 0.7607], ["Zr", 0.0805, 0.4988, 0.3946], ["O", 0.2185, 0.5413, 0.2609]]}, "notes_on_the_results": {"known_limit": "Against 12 measured cases on GaN and SiC, ten of this method's conduction edges were within about 0.8 eV, as often high as low. MgO's was about 3 eV too low, and that of an oxide of Al and Ti 1.5 eV too high. So a change in the barrier for electrons between insulators was no better than predicting none. "}, "run_times": ["r²SCAN and HSE06 on the channel's crystal in our DFT code (4 atoms): 11 s on 16 vCPUs (Intel Xeon).", "melt, quench and vibrations of the glass with PET-MAD, 6 runs (126 atoms): 2,578 to 4,205 s each on 4 vCPUs (AMD EPYC).", "r²SCAN relaxation of the glass in our DFT code, 6 runs (126 atoms): 123 to 286 s each on 16 vCPUs (AMD EPYC, Intel Xeon).", "levels of the glass in our DFT code, once with HSE06 and twice with dielectric-dependent PBE0, 6 runs (126 atoms): 261 to 493 s each on 16 vCPUs (AMD EPYC, Intel Xeon).", "melt and quench of the insulator on the channel with PET-MAD, 10 runs (309 atoms): 656 to 2,482 s each on 16 vCPUs (AMD EPYC, Intel Xeon).", "r²SCAN relaxation of the stack in our DFT code, 10 runs (399 atoms): 329 to 1,245 s each on 16 vCPUs (AMD EPYC, Intel Xeon)."]}